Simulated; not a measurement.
{"material": "amorphous SiO₂/largely crystalline HfO₂ with an oxide layer of 50% Ba and 50% Ga", "family": "dipole layers between amorphous silica and largely crystalline hafnia", "design": {"dopant": "Ga", "codopant": "Ba", "share": 50}, "added_cations_1e14_per_cm2": {"Ba": 3.63, "Ga": 3.63}, "method": "Learned potentials made this structure. NEP89 quenched the two films, and PET-MAD relaxed them, and then, with every mass set to 25 u, melted the middle of the stack at 5000 K, held it at 3200 K for 4.5 ps, cooled it to 1400 K in 9 ps and then to 100 K, and relaxed it. r²SCAN at 500 eV (PAW, Γ point, dipole correction) then relaxed it for up to 12 steps, towards 0.12 eV/Å. Atoms tagged 0 stayed where the potentials put them, and those tagged 2 moved as one body. The undoped stacks' and crystalline oxides' values were calculated beforehand in the DFT code, with the same PAW files. A threshold shift is the vacuum step of a blank, which is the same stack with a layer of HfO₂, less this stack's.", "check_against_measurements": "This method missed its check: for six elements, differences between mean shifts were 0.32 V off, where 0.25 was allowed and predicting no change gives 0.44. That supports a large change's direction, and not its size. The other quantities are unchecked. No measured shift was compared for Ba. No measured shift was compared for Ga.", "limits": "There is no silicon channel, gate metal or fixed charge, and the layer was put at the interface by hand. The potentials have no explicit long-range electrostatics. PET-MAD's energies favour large dipoles more than r²SCAN's do, so it probably exaggerates differences between layers. The slab's free faces can set its gap. The melt's height is fixed by an assumed volume for each oxide, which the added thickness mostly repeats.", "note": "This is one small glass. Its step scatters from glass to glass by 0.6 to 1.2 V, depending on the layer, so only the mean of many is a prediction. A state's shares are as the DFT code divides it among the atoms, and another division would give other shares.", "zero_of_the_shifts": "The blank only adds HfO₂ to HfO₂, which should shift nothing, yet its vacuum step lies 0.26 ± 0.05 V from that of the stack with no layer, for an unknown cause. So the zero of these shifts is unsure by about that much, and those from the blank were mostly more negative than the measured ones.", "threshold_shift_of_all_cells_V": {"mean": -0.695, "standard_error": 0.082, "cells": 128, "mean_from_the_stack_with_no_layer": -0.43}, "r2SCAN": {"vacuum_step_hafnia_less_silica_eV": -1.053, "slab_gap_eV": 3.327, "highest_filled_state_shares": {"O": 0.94, "Si": 0.04, "Hf": 0.0, "Ga": 0.0, "Ba": 0.01}, "lowest_empty_state_shares": {"O": 0.53, "Si": 0.0, "Hf": 0.21, "Ga": 0.23, "Ba": 0.03}, "threshold_shift_V": -0.535, "largest_force_left_eV_per_angstrom": 0.11, "dopants": {"Ba": {"effective_coordination_number": 5.42, "oxygen_bond_angstrom": 2.684, "share_of_its_oxygens_on_Si": 0.67, "share_of_its_oxygens_on_Hf": 0.43}, "Ga": {"effective_coordination_number": 4.02, "oxygen_bond_angstrom": 1.873, "share_of_its_oxygens_on_Si": 0.27, "share_of_its_oxygens_on_Hf": 0.67}}, "Si_O_Si_bridges": 41, "oxygens_on_one_Si": 14, "O_O_bonds": 0}, "structure_from_the_learned_potentials": {"cell_angstrom": [10.5, 10.5, 29.0], "elements": "O Si O O Si O O O O O O O Si Si O O Si Si O O Si O O O O O O Si Si O Si Si O Si Si Si O Si O O O Si Si O O O O O Si Si O O Si Si O O O O O O Si O O O O Si O O O O Si O O O O Hf O O Hf O O O O O O O Hf O O O O O O Hf O O O O Hf O O O Hf Hf O O Hf Hf O O O O O O O O Hf O Hf O Hf Hf O Hf O Hf O Hf O Hf Hf O Hf O O Hf O Hf Hf O O Hf O Hf O Ga Ba Ba O O Ga O Ba Ga Ga Ba O O O O O O", "tags": "111010100010011100000100100111111011000101011111000100100001010010110010122222112211112221212122112212111122211111121222122221212111212122211211111111111111111111", "positions_angstrom": [[4.552, 7.238, 12.271], [2.18, 0.117, 12.495], [8.822, 1.113, 15.779], [10.174, 3.996, 5.188], [8.764, 1.469, 10.988], [6.128, 1.006, 5.666], [3.673, 1.916, 9.069], [4.032, 7.667, 8.289], [0.287, 7.834, 7.504], [8.171, 8.088, 7.853], [5.74, 1.272, 10.254], [9.475, 1.37, 5.579], [5.433, 10.312, 6.56], [3.428, 3.519, 9.334], [10.005, 8.702, 9.825], [6.158, 0.124, 16.298], [9.619, 8.668, 8.254], [2.504, 10.096, 6.822], [2.319, 4.42, 5.566], [2.261, 8.677, 6.02], [0.765, 8.012, 5.959], [7.08, 6.997, 9.947], [1.303, 0.606, 6.449], [10.314, 9.224, 5.349], [9.304, 8.018, 12.259], [5.412, 8.695, 6.243], [7.575, 3.194, 5.49], [3.096, 7.798, 12.148], [4.146, 0.874, 10.232], [2.603, 8.006, 10.554], [6.49, 2.036, 13.05], [9.348, 10.205, 16.3], [10.262, 2.141, 11.03], [4.936, 7.294, 6.985], [4.928, 4.272, 11.929], [0.612, 3.537, 10.888], [6.409, 2.52, 7.792], [6.594, 1.3, 8.853], [6.242, 6.45, 7.432], [1.988, 3.518, 10.073], [8.523, 5.543, 8.412], [9.949, 9.178, 11.405], [10.264, 0.127, 6.233], [8.094, 1.451, 9.489], [0.709, 4.33, 12.294], [3.012, 1.002, 11.388], [5.216, 2.73, 12.36], [7.82, 2.218, 12.074], [9.132, 2.937, 5.896], [0.816, 5.0, 5.82], [6.099, 10.469, 8.043], [2.116, 0.947, 13.872], [6.217, 2.586, 6.167], [9.75, 4.507, 8.286], [1.915, 7.019, 12.938], [9.269, 3.171, 7.501], [0.504, 5.069, 7.418], [4.152, 6.164, 6.109], [0.719, 6.55, 5.256], [4.386, 9.755, 10.039], [3.755, 4.588, 6.339], [6.245, 5.076, 12.358], [2.544, 9.824, 8.414], [3.454, 4.271, 7.903], [6.849, 2.647, 14.502], [7.463, 6.754, 8.425], [4.495, 4.211, 10.336], [8.864, 10.424, 11.432], [3.888, 0.28, 6.419], [4.923, 3.544, 5.841], [3.345, 8.719, 9.313], [9.679, 10.195, 7.696], [1.142, 8.645, 18.769], [2.731, 2.41, 21.792], [0.005, 2.402, 21.987], [4.135, 7.652, 22.282], [2.763, 0.653, 23.743], [8.015, 0.654, 23.743], [8.173, 5.944, 19.66], [1.219, 0.443, 20.043], [10.499, 5.898, 21.991], [8.009, 4.153, 23.758], [9.313, 4.103, 20.135], [8.901, 2.814, 17.868], [9.087, 0.772, 20.19], [1.402, 3.819, 19.816], [9.382, 4.149, 22.282], [2.759, 4.15, 23.753], [0.324, 0.647, 23.802], [1.616, 5.683, 18.154], [2.722, 5.896, 21.795], [8.649, 8.919, 15.571], [7.972, 5.896, 21.797], [5.336, 3.992, 18.494], [7.982, 2.412, 21.797], [0.006, 9.397, 21.983], [6.385, 3.972, 16.792], [4.495, 9.282, 18.375], [1.473, 2.401, 23.374], [8.012, 7.65, 23.748], [3.892, 2.628, 18.261], [5.57, 7.656, 23.812], [4.687, 0.745, 17.776], [2.077, 0.761, 15.955], [3.471, 7.424, 19.896], [5.936, 0.518, 13.23], [4.135, 4.153, 22.282], [6.724, 2.404, 23.379], [5.252, 9.401, 21.99], [1.379, 3.113, 17.052], [6.158, 7.5, 16.773], [3.02, 9.514, 15.668], [6.363, 6.67, 19.375], [4.016, 4.401, 20.133], [6.876, 4.138, 19.736], [0.32, 7.65, 23.807], [7.286, 2.2, 16.396], [5.575, 0.653, 23.805], [9.387, 7.648, 22.279], [5.568, 4.153, 23.811], [2.746, 9.465, 19.591], [4.141, 0.655, 22.278], [2.76, 7.65, 23.749], [6.719, 5.902, 23.382], [5.256, 2.405, 21.989], [8.022, 2.425, 19.649], [5.248, 5.904, 21.996], [10.038, 9.535, 19.573], [2.729, 9.4, 21.794], [10.48, 4.132, 18.353], [4.945, 7.292, 18.287], [4.174, 5.486, 17.496], [1.472, 9.397, 23.374], [9.247, 7.691, 20.147], [7.981, 9.4, 21.795], [2.402, 2.067, 19.672], [0.318, 4.148, 23.808], [9.392, 0.649, 22.277], [6.722, 9.402, 23.376], [3.958, 0.702, 20.129], [9.136, 9.912, 17.887], [1.468, 5.897, 23.378], [2.212, 5.367, 15.191], [4.595, 10.222, 14.565], [0.431, 10.135, 16.006], [2.495, 4.614, 16.84], [5.303, 5.842, 14.715], [8.551, 5.68, 11.62], [2.586, 0.518, 17.964], [10.121, 4.357, 9.855], [2.567, 5.557, 19.858], [3.678, 4.631, 12.895], [6.51, 8.77, 11.704], [2.032, 5.217, 13.306], [6.87, 8.881, 15.873], [0.895, 7.591, 16.23], [9.326, 5.716, 18.039], [3.24, 9.376, 12.843], [5.739, 8.628, 14.43], [4.08, 1.358, 15.871], [6.417, 1.815, 18.405], [0.848, 9.909, 11.908]]}, "structure_after_r2SCAN": {"cell_angstrom": [10.5, 10.5, 29.0], "elements": "O Si O O Si O O O O O O O Si Si O O Si Si O O Si O O O O O O Si Si O Si Si O Si Si Si O Si O O O Si Si O O O O O Si Si O O Si Si O O O O O O Si O O O O Si O O O O Si O O O O Hf O O Hf O O O O O O O Hf O O O O O O Hf O O O O Hf O O O Hf Hf O O Hf Hf O O O O O O O O Hf O Hf O Hf Hf O Hf O Hf O Hf O Hf Hf O Hf O O Hf O Hf Hf O O Hf O Hf O Ga Ba Ba O O Ga O Ba Ga Ga Ba O O O O O O", "tags": "111010100010011100000100100111111011000101011111000100100001010010110010122222112211112221212122112212111122211111121222122221212111212122211211111111111111111111", "positions_angstrom": [[4.412, 7.044, 11.782], [2.13, -0.011, 12.362], [8.346, 0.647, 15.418], [10.174, 3.996, 5.188], [8.694, 1.352, 11.006], [6.128, 1.006, 5.666], [3.684, 1.87, 9.009], [4.032, 7.667, 8.289], [0.287, 7.834, 7.504], [8.171, 8.088, 7.853], [5.71, 1.225, 10.228], [9.475, 1.37, 5.579], [5.433, 10.312, 6.56], [3.382, 3.457, 9.292], [9.965, 8.629, 9.82], [5.827, -0.334, 16.175], [9.619, 8.668, 8.254], [2.504, 10.096, 6.822], [2.319, 4.42, 5.566], [2.261, 8.677, 6.02], [0.765, 8.012, 5.959], [7.084, 6.966, 9.946], [1.303, 0.606, 6.449], [10.314, 9.224, 5.349], [9.33, 7.898, 12.276], [5.412, 8.695, 6.243], [7.575, 3.194, 5.49], [2.986, 7.646, 11.936], [4.123, 0.809, 10.173], [2.377, 7.996, 10.418], [6.311, 1.868, 12.97], [9.048, 9.827, 15.969], [10.186, 2.029, 11.03], [4.936, 7.294, 6.985], [4.876, 4.238, 11.875], [0.559, 3.396, 10.825], [6.409, 2.52, 7.792], [6.594, 1.3, 8.853], [6.242, 6.45, 7.432], [1.917, 3.371, 9.984], [8.523, 5.543, 8.412], [9.88, 9.082, 11.391], [10.264, 0.127, 6.233], [8.082, 1.424, 9.491], [0.669, 4.188, 12.218], [2.934, 0.91, 11.281], [5.119, 2.663, 12.249], [7.708, 2.04, 12.092], [9.132, 2.937, 5.896], [0.816, 5.0, 5.82], [6.099, 10.469, 8.043], [2.108, 0.776, 13.76], [6.217, 2.586, 6.167], [9.75, 4.507, 8.286], [1.869, 6.883, 12.839], [9.269, 3.171, 7.501], [0.504, 5.069, 7.418], [4.152, 6.164, 6.109], [0.719, 6.55, 5.256], [4.36, 9.682, 10.039], [3.755, 4.588, 6.339], [6.226, 4.978, 12.323], [2.544, 9.824, 8.414], [3.454, 4.271, 7.903], [6.6, 2.498, 14.438], [7.463, 6.754, 8.425], [4.393, 4.195, 10.311], [8.765, 10.294, 11.41], [3.888, 0.28, 6.419], [4.923, 3.544, 5.841], [3.298, 8.684, 9.292], [9.679, 10.195, 7.696], [0.745, 8.066, 18.456], [2.259, 1.795, 21.562], [-0.467, 1.787, 21.756], [3.663, 7.036, 22.052], [2.291, 0.038, 23.513], [7.543, 0.039, 23.513], [7.724, 5.312, 19.431], [0.78, -0.199, 19.812], [10.027, 5.283, 21.761], [7.537, 3.538, 23.527], [8.901, 3.532, 19.884], [8.534, 2.179, 17.631], [8.642, 0.126, 19.963], [0.914, 3.118, 19.506], [8.91, 3.534, 22.052], [2.287, 3.535, 23.522], [-0.148, 0.032, 23.571], [1.159, 5.105, 17.986], [2.25, 5.281, 21.564], [8.372, 8.498, 15.283], [7.5, 5.281, 21.566], [4.933, 3.534, 18.434], [7.51, 1.797, 21.566], [-0.467, 8.782, 21.753], [6.052, 3.456, 16.785], [4.038, 8.711, 18.139], [1.0, 1.786, 23.144], [7.54, 7.034, 23.517], [3.56, 2.076, 18.211], [5.098, 7.041, 23.582], [4.318, 0.212, 17.671], [1.767, 0.638, 15.814], [3.077, 6.832, 19.664], [5.699, 0.376, 13.162], [3.663, 3.538, 22.051], [6.252, 1.789, 23.149], [4.779, 8.786, 21.76], [1.098, 2.605, 16.639], [5.904, 7.087, 16.641], [2.741, 9.253, 15.481], [5.815, 5.77, 19.019], [3.51, 3.866, 19.941], [6.461, 3.472, 19.672], [-0.152, 7.035, 23.576], [6.9, 1.674, 16.268], [5.103, 0.038, 23.574], [8.915, 7.032, 22.049], [5.096, 3.538, 23.58], [2.309, 8.866, 19.355], [3.669, 0.039, 22.048], [2.288, 7.034, 23.519], [6.247, 5.287, 23.152], [4.784, 1.79, 21.759], [7.634, 1.805, 19.447], [4.776, 5.289, 21.765], [9.632, 8.938, 19.271], [2.257, 8.785, 21.563], [10.043, 3.56, 18.083], [4.534, 6.753, 17.992], [3.758, 4.984, 17.222], [0.999, 8.782, 23.144], [8.766, 7.089, 19.876], [7.509, 8.785, 21.564], [1.979, 1.455, 19.472], [-0.155, 3.533, 23.578], [8.92, 0.034, 22.046], [6.25, 8.786, 23.146], [3.538, 0.062, 19.922], [8.874, 9.507, 17.56], [0.996, 5.282, 23.148], [1.77, 5.063, 15.02], [4.321, 9.951, 14.452], [0.124, 9.982, 15.641], [2.083, 4.23, 16.592], [5.514, 5.09, 14.836], [8.52, 5.607, 11.546], [2.172, 0.058, 17.76], [10.081, 4.268, 9.839], [2.121, 5.051, 19.628], [3.675, 4.56, 12.927], [6.385, 8.609, 11.736], [1.978, 5.064, 13.185], [6.584, 8.467, 15.681], [0.813, 7.47, 15.558], [8.817, 5.068, 17.792], [3.154, 9.204, 12.667], [5.438, 8.322, 14.259], [3.839, 1.049, 15.82], [6.064, 1.205, 18.274], [0.756, 9.848, 11.852]]}, "run_times": ["melt and quench of 2 cells with the learned potential PET-MAD, 64 runs (162 atoms): 2,363 to 5,085 s each on 4 vCPUs (AMD EPYC, Intel Xeon).", "r²SCAN relaxation, 128 runs (162 atoms): 105 to 721 s each on 16 vCPUs (AMD EPYC, Intel Xeon).", "HSE06 single point, 4 runs (162 atoms): 420 to 1,134 s each on 16 vCPUs (AMD EPYC, Intel Xeon)."]}